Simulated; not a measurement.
{"formula": "SrIn2Te2Se2", "space_group": "Cccm", "property": "electric field gradients and quadrupole couplings", "method": {"name": "r²SCAN+rVV10", "program": "dft", "known_error": "In our tests on 74 crystals, 83 quadrupole couplings of various elements lay typically 10% from the measured ones, and within 25% four times in five, though small ones can be far off."}, "notes": ["The gradients are for atoms at rest. Vzz is the tensor's principal value of largest size. A coupling is the size of eQVzz/h, for the isotope's tabulated quadrupole moment Q (Stone, IAEA, INDC(NDS)-0833, 2021).", "Spin–orbit coupling is left out, which can move the gradients at and beside In and Te. In our tests it moved some heavy elements' by next to nothing, and Bi's in Bi₂Se₃ by over half.", "The remaining notes are on the crystal's structure and ground state.", "The gap in r²SCAN+rVV10 is typically 20 to 30% too narrow, by our tests."], "caution": "Some of these results are doubtful; see the notes after them.", "structure": {"cell": {"a": 6.984, "b": 11.494, "c": 11.385}, "sites": [["Sr", "4a", 0, 0, 0.25], ["In", "8l", 0.0122, 0.263, 0], ["Te", "8l", 0.2348, 0.9342, 0], ["Se", "8k", 0.25, 0.25, 0.1774]], "relaxed_in": "r²SCAN+rVV10", "starting_structure": "a calculated one, made by putting other elements into a structure from the Materials Project or the Crystallography Open Database and relaxing it with the learned potential PET-OMat"}, "values": {"sites": {"Sr": {"Vzz_1e21_V_per_m2": -3.19, "asymmetry": 0.16, "isotope": "87Sr", "quadrupole_coupling_size_MHz": 23.5, "highest_NQR_line_MHz": 3.91}, "In": {"Vzz_1e21_V_per_m2": -4.49, "asymmetry": 0.84, "Vzz_axis": "at 52° to its shortest bond (to Se)", "isotope": "115In", "quadrupole_coupling_size_MHz": 83.8, "highest_NQR_line_MHz": 13.1}, "Te": {"Vzz_1e21_V_per_m2": -34.4, "asymmetry": 0.48}, "Se": {"Vzz_1e21_V_per_m2": -21.7, "asymmetry": 0.12}}}, "ground_state": {"method": "r²SCAN+rVV10", "program": "dft", "energy_above_hull_meV_per_atom": 40, "magnetic_order": "none"}, "notes_on_the_results": {"notes": ["By Löwdin's projections, In's p orbital along the axis of Vzz holds 0.56 electrons, and the two across it 0.55 each on average. These counts move charge from anions to cations, so they compare only between sites with like neighbours, and to about 0.03 electron. In our tests an imbalance of under 0.2 electron followed the gradient poorly.", "Where the asymmetry is near 1, Vzz's sign and axis say little."]}, "run_times": {"this_property": ["r²SCAN+rVV10 single point with electric field gradients (14 atoms, 96 k-points): 32 s on 4 vCPUs (AMD EPYC).", "r²SCAN+rVV10 single point (14 atoms, 96 k-points): 43 s on 4 vCPUs (AMD EPYC).", "Together these used 5.0 vCPU-minutes."]}}